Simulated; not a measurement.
{"material": "amorphous Ta₆₅Zr₂₇Si₈ oxide", "nominal_atomic_percent": {"O": 69.92, "Si": 2.41, "Ta": 19.55, "Zr": 8.12}, "how_its_cells_were_made": "The learned potential PET-MAD-S 1.6 cooled 6 melts of about 102 atoms (starting temperature 4100 to 4500 K) at 91 to 99 K/ps, with its pressure corrected to DFT's, to 45% of their starting temperature, and then to 300 K in a few ps. VASP, in r²SCAN+rVV10 without spin, then relaxed each glass's atoms and volume at 0 K. Springs kept the hot anions from pairing. So fast a quench leaves more disorder than a real glass has, and the composition may really crystallise or unmix.", "cells": 6, "density": {"method": "The volume that VASP's r²SCAN+rVV10 gave after the learned potential's quench.", "known_error": "It was 4% from the measured density (root mean square) in 45 oxide glasses and dense films.", "g_per_cm3": 6.81}, "thermal_conductivity": {"method": "Calculated by the harmonic theory of Allen and Feldman, in r²SCAN+rVV10 without spin, by our plane-wave PAW DFT code. That relaxed each cell's atoms again at its volume, to 0.003 eV/Å, and found its force constants by perturbation theory, at 500 eV and Γ. They were interpolated to 4×4×4 wavevectors, with the long-ranged forces of the Born charges. A mode's diffusivity sums its couplings to the others by the heat flux, and we gave that sum's delta function a Gaussian's standard deviation of 1.1 to 1.2 meV, which is four spacings of the lower half of the modes. The modes have Bose–Einstein statistics, and the structure is frozen at every temperature. Anharmonicity, the long free paths of sound waves, any electrons' heat and a film's interfaces are left out.", "known_error": "It usually reads low, and it failed its check on films. For about 55 bulk oxide glasses at room temperature, it gave a median 0.8 of the measured value, and 0.65 to 1.1 for eight in ten. About a quarter of those were measured as diffusivities, which we multiplied by our own heat capacities. For 19 oxide and nitride films the median was 0.8 too, but that range was 0.5 to 1.6, and it predicted the changes between one laboratory's films no better than assuming none. In–Zn and In–Ga–Zn oxides read 0.45 to 0.75, and no oxide of Hf or Zr could be checked. Other temperatures are nearly unchecked, and the cold values can be much lower still, as Si₃N₄'s was at 100 K.", "numerical_tests": "In tests on three to fourteen oxide cells each, other k-points, a higher cutoff or HSE06 moved the value at 300 K by under 2%. Twice the atoms moved Al₂O₃'s by 2%, and SiO₂'s by −1 ± 8%. VASP's force constants, with our own sum, agreed within 3% in two cells.", "cautions": ["Some of these results are doubtful; see the notes after them."], "at_300_k_w_per_m_k": 0.757, "its_standard_error_over_the_cells": 0.02, "by_cell_at_300_k_w_per_m_k": {"1": 0.783, "2": 0.807, "3": 0.815, "4": 0.679, "5": 0.76, "6": 0.698}, "thermal_diffusivity_at_300_k_mm2_per_s": 0.334, "by_temperature_w_per_m_k": {"100 K": 0.386, "150 K": 0.526, "200 K": 0.628, "250 K": 0.702, "300 K": 0.757, "400 K": 0.829, "500 K": 0.872, "600 K": 0.898}, "notes_on_the_results": {"cautions": ["In cells 1, 2 and 4, some interpolated modes away from Γ are imaginary, and are left out."]}}, "minimum_thermal_conductivity": {"method": "Cahill and Pohl's formula, for comparison, with the speeds of sound from Voigt's averages of VASP's r²SCAN+rVV10 elastic constants. For those a learned potential proposed how the ions follow a strain.", "known_error": "For about 75 oxides and nitrides, the value at 300 K was a median 1.0 times the measured one, and 0.7 to 1.6 for eight in ten. Such cells' Young's moduli average about a fifth under the measured ones, so the speeds are probably a tenth low.", "longitudinal_and_transverse_speeds_km_per_s": [4.39, 2.37], "at_300_k_w_per_m_k": 0.83, "at_high_temperature_w_per_m_k": 0.9}, "thermodynamics": {"method": "Our harmonic sums over the same r²SCAN+rVV10 modes of our DFT code, at constant volume.", "known_error": "They weren't checked against measurements. They leave out anharmonicity, expansion, the glass transition and the configurational entropy.", "heat_capacity_j_per_g_k": {"100 K": 0.14, "150 K": 0.208, "200 K": 0.262, "250 K": 0.302, "300 K": 0.333, "400 K": 0.374, "500 K": 0.399, "600 K": 0.414}, "vibrational_entropy_at_300_k_j_per_k_and_mole_of_atoms": 19.5, "zero_point_energy_mev_per_atom": 73.4}, "vibrations": {"method": "Our sums over the same harmonic r²SCAN+rVV10 modes and Allen–Feldman diffusivities of our DFT code, with the cells pooled. A participation ratio is 1 where all atoms share a mode's energy equally.", "known_error": "They weren't checked against measurements. In four cells of various glasses, VASP's wavenumbers agreed within about 5 cm⁻¹ (root mean square). So small a cell describes the lowest band poorly, and overstates a localised mode's participation ratio.", "columns": ["per cent of the modes", "their mean diffusivity in mm²/s", "per cent of the conductivity at 300 K", "their mean participation ratio at Γ", "per cent of the infrared intensity at Γ, by the Born charges of every cell"], "by_wavenumber_per_cm": {"0 to 100": [9.8, 0.553, 22.0, 0.25, 0.7], "100 to 200": [17.1, 0.373, 25.0, 0.35, 4.3], "200 to 300": [16.6, 0.316, 19.1, 0.39, 13.5], "300 to 400": [14.2, 0.29, 13.4, 0.38, 15.1], "400 to 500": [12.1, 0.234, 8.1, 0.29, 13.4], "500 to 600": [8.3, 0.204, 4.1, 0.2, 14.7], "600 to 700": [7.8, 0.246, 3.7, 0.2, 18.2], "700 to 800": [4.6, 0.31, 2.2, 0.21, 8.3], "800 to 900": [4.4, 0.347, 1.8, 0.21, 5.6], "900 to 1000": [3.7, 0.144, 0.5, 0.1, 3.5], "1000 to 1100": [1.4, 0.093, 0.1, 0.05, 2.4], "1100 to 1200": [0.1, 0.027, 0.0, 0.02, 0.1]}}, "dielectric_response": {"method": "Perturbation theory in r²SCAN+rVV10 by our DFT code, on a shifted 2×2×2 mesh, with the ions' part from the harmonic modes at Γ. One soft mode can dominate that part in a cell, so these are medians over every cell.", "known_error": "These weren't themselves checked against measurements. In 356 oxide cells both constants were a median 2% above those of a method in VASP, whose static constant erred by about 25% against measured oxides. That one was 1.6 to 1.8 times too high for five of nine films with much La or Zr, and only 0.4 to 0.6 of the four highest measured constants, those of Nb₂O₅, SrTa₂O₆, LaLuO₃ and a bismuth borate.", "electronic_dielectric_constant": 4.34, "static_dielectric_constant": 20.4, "mean_born_charges_e": {"O": -2.46, "Si": 3.87, "Ta": 6.06, "Zr": 5.48}}, "run_times": ["r²SCAN+rVV10 relaxation, perturbation theory with a field and Allen–Feldman sums in our DFT code, 6 runs (100 to 103 atoms): 428 to 628 s each on 16 vCPUs (AMD EPYC)."]}